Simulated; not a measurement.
{"formula": "NiInZrS3", "space_group": "P-1", "property": "magnetic ground state among collinear orders", "method": {"name": "r²SCAN", "program": "dft", "known_error": "On metals of V to Ni other than oxides and halides in our tests, it told rightly whether a magnet has a net moment or is an antiferromagnet in 82 of 96, made strong magnets' net moments 14% too large on average, and gave moments to 13 of 22 that have no magnetic order. Its competing phases and elements may have used any of our builds. Put on one zero, their energies agreed within 0.13 meV per atom in nine of ten, but about one magnetic run in fifty ended in another state."}, "notes": ["The moments are spins alone, and a site's is that within a sphere whose radius is about 0.4 of its atom's shortest bond.", "A label such as Ni2 counts that element's sites, in the structure's order.", "Moments that are too large can reverse the polarisation's sign, as they do in iron.", "In our tests r²SCAN made most magnetic metals' net moments too large, a few by over half. A weak moment can be several times too large, and even a large one may not be real."], "caution": "Some of these results are doubtful; see the notes after them.", "structure": {"cell": {"a": 7.242, "b": 7.289, "c": 9.79, "alpha": 90.02, "beta": 90.28, "gamma": 104.77}, "sites": [["Ni", "2i", 0.0744, 0.0073, 0.251], ["Ni", "2i", 0.0743, 0.5294, 0.2498], ["In", "2i", 0.4707, 0.1173, 0.79], ["In", "2i", 0.4932, 0.6312, 0.7128], ["Zr", "2i", 0.0005, 0.2485, 0.5063], ["Zr", "2i", 0.0015, 0.2532, 0.9951], ["S", "2i", 0.1053, 0.777, 0.7502], ["S", "2i", 0.1304, 0.2835, 0.7508], ["S", "2i", 0.2494, 0.0636, 0.4452], ["S", "2i", 0.25, 0.0602, 0.0565], ["S", "2i", 0.25, 0.5623, 0.4441], ["S", "2i", 0.2498, 0.5658, 0.0575]], "relaxed_in": "r²SCAN", "starting_structure": "a calculated one from the Open Quantum Materials Database"}, "values": {"magnetic_order": "ferromagnetic", "kind_of_order_is_decided_in_this_method": false, "net_moment_μB_per_formula_unit": 0.99, "magnetisation_T": 0.093, "site_moments_μB": {"Ni2": 0.77, "Ni1": 0.77, "Zr2": -0.03, "Zr1": -0.03, "S2": 0.06, "S1": 0.13, "S6": 0.04, "S4": 0.03, "S5": 0.03, "S3": 0.04}, "spin_polarisation_at_fermi_level_percent": -75, "list_of_orders": [{"order": "parallel spins", "energy_meV_per_magnetic_atom": 0}, {"order": "spins opposed in none of the Ni–Ni pairs at 3.61 Å, none at 4.92 Å and all at 7.19 Å", "energy_meV_per_magnetic_atom": 0.9}, {"order": "spins opposed in none of the Ni–Ni pairs at 3.61 Å, half at 4.92 Å and none at 7.19 Å (0.6 μB on Ni)", "energy_meV_per_magnetic_atom": 8.5}, {"order": "spins opposed in none of the Ni–Ni pairs at 3.61 Å, half at 4.92 Å and all at 7.19 Å (0.6 μB on Ni)", "energy_meV_per_magnetic_atom": 8.9}, {"order": "spins opposed in all of the Ni–Ni pairs at 3.61 Å, all at 4.92 Å and half at 7.19 Å (0.5 μB on Ni)", "energy_meV_per_magnetic_atom": 14.0}]}, "ground_state": {"method": "r²SCAN", "program": "dft", "energy_above_hull_meV_per_atom": 80}, "notes_on_the_results": {"notes": ["By their coarse meshes of k-points, the list's energies can be several meV off.", "The polarisation is averaged over about 0.1 eV, and is negative since it favours the minority spin.", "The crystal's relaxation began in space group Cmcm with 12 atoms in the primitive cell, and didn't keep that symmetry.", "The magnetic order is undecided, since the lowest states are too close to rank with confidence. One of them has opposed spins and no net moment, and the values are for another.", "This is the lowest state found from 11 collinear starts. The list's distances and energies, per Ni, are from rougher runs with fewer k-points, on the structure to which parallel spins first relaxed. With the two compared states relaxed and with the full k-points, the best other state (spins opposed in none of the pairs at 3.61 Å, all at 4.92 Å and none at 7.19 Å) lies 2.9 meV per Ni higher. The list leaves out further states, from +10.6 up.", "Parallel spins gain 18.1 meV per Ni by a distortion that changes the crystal's symmetry, to which an opposed order led, and the comparison allows for that.", "It isn't a half-metal: the majority spin has a gap of 0.57 eV, but the Fermi level lies 0.08 eV below it.", "The ground state's bands, in r²SCAN, touch or overlap only slightly, and that functional can close a real gap."]}}